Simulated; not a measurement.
{"formula": "Rb2CdCl4", "space_group": "I4/mmm", "property": "point defect", "of": {"defect": "Li on Cd's site"}, "method": {"name": "r²SCAN+rVV10 supercell at one k-point, searched from several starting structures in PBEsol, corrected for its size, and set against HSE06's band edges", "program": "VASP 6.6.1, with our DFT code for the band edges and the permittivity, and pydefect 0.10.1 for the correction", "known_error": "Twenty-four acceptors' levels were 0.26 eV from measured ones on average, and mostly too deep, and localised holes were up to 0.8 eV too deep; formation energies were 0.5 eV off for Schottky and Frenkel pairs, nearly all in halides, and a like calculation of neutral oxygen vacancies was 0.8 eV off."}, "notes": ["Charges from +1 to −1 were calculated, in a supercell of 56 atoms whose images lie 10.3 Å apart. There, at one mean-value k-point, away from Γ, VASP relaxed nine defect structures with PBEsol, and then, with r²SCAN+rVV10, the best at each charge that the defect held. A relaxation stops, often at its first step in the second functional, once it is predicted to gain under 4 meV more in the first or 8 meV in the second, and that gain is counted. One that runs out of steps may have up to 50 meV left. The size correction (after Kumagai and Oba) uses a static permittivity of 5.1 to 11.2 by axis.", "The remaining notes are on the crystal's structure and ground state.", "The gap of a halide in r²SCAN+rVV10 is typically 25 to 35% too narrow, by our tests."], "caution": "Some of these results are doubtful; see the notes after them.", "values": {"host_band_gap_eV": 4.58, "stable_charges": [0, -1], "further_charges_may_be_stable": true, "transition_levels": [{"charges": "0/-1", "above_valence_band_eV": 1.72, "below_conduction_band_eV": 2.86, "kind": "hole localised at the defect"}], "formation_energy_with_fermi_level_at_valence_band_top_eV": {"+1": 1.65, "0": 0.74, "-1": 2.46}, "formation_energy_with_fermi_level_in_mid_gap_eV": 0.17, "growth_for_these_energies": {"favours_the_defect": "most", "chemical_potentials_from_elements_at_0_K_eV": {"Li": -3.05, "Cd": -2.12}, "in_equilibrium_with": ["the phases into which the crystal would decompose, in its place", "Cl₂ gas at 1000 K and 1 bar", "solid Rb₄CdCl₆ from the Materials Project", "solid RbCdCl₃ from the Materials Project", "solid LiCl from the Materials Project"]}, "unpaired_electrons": {"0": 1, "-1": 0}, "capture_of_a_carrier": {"charge_before": 0, "captures": "electron", "zero_phonon_line_eV": 2.86, "relaxation_energy_eV": 1.8, "mean_phonon_energy_meV": 26, "huang_rhys_factor": 68.4, "classical_barrier_to_nonradiative_capture_eV": 0.16, "emission_peak_if_radiative_eV": 1.06, "emission_width_at_300_K_eV": 0.75}}, "structure": {"cell": {"a": 5.17, "c": 16.116}, "sites": [["Rb", "4e", 0, 0, 0.3605], ["Cd", "2a", 0, 0, 0], ["Cl", "4c", 0, 0.5, 0], ["Cl", "4e", 0, 0, 0.1613]], "relaxed_in": "r²SCAN+rVV10", "starting_structure": "a calculated one from the Materials Project"}, "ground_state": {"method": "r²SCAN+rVV10", "program": "our DFT code", "energy_above_hull_meV_per_atom": 16, "magnetic_order": "none"}, "notes_on_the_results": {"notes": ["Aligned by the mean electrostatic potential, HSE06's valence-band top lies 0.51 eV below r²SCAN+rVV10's, and its conduction-band bottom 0.25 eV above r²SCAN+rVV10's, whose gap is 3.82 eV with the supercell's settings. Unless it is said below, a deep level stays put while those edges move, so its depth changes by that edge's shift.", "At the level (0/−1) the hole is localised on a pair of Cl that were 3.67 Å apart. Its energy is taken from the orbital that it empties, in the distorted cell with that orbital filled, since r²SCAN would spread it out, and moves with the valence-band top from r²SCAN to HSE06. It isn't known whether the defect can turn positive, since no starting structure put a second hole into the first one's distortion.", "At a charge of −1, it has 6 Cl at 2.57 to 2.61 Å, where Cd had 6 Cl at 2.59 Å. At a charge of 0 the defect has the localised hole. It is shared by two Cl, which close from 3.67 to 2.71 Å and hold 53% and 40% of its orbital.", "These energies put the crystal 16 meV per atom above its competing phases of other formulas, which is within the functional's error, so it is taken as level with them, which narrows the chemical potentials' range or fixes them.", "At a charge of 0 the defect can capture an electron from the conduction-band bottom, which frees 2.86 eV. The atoms then move, by 8.4 amu^½ Å in mass-weighted distance, and give 1.80 eV to phonons, so the emission peaks at 1.06 eV. Of that relaxation, 0.42 eV is the correction for the cell's size, mostly for the ions' polarisation beyond it. The motion and its forces are only those within the cell. By the forces that set off that motion, the phonons' mean energy is 26 meV, and so the Huang–Rhys factor is 68. That makes the band 0.51 eV wide at half its height in the cold, and 0.75 eV at 300 K. The two states' parabolas cross 0.16 eV up, which is the classical barrier to capture without light. Any error in HSE06's gap passes into these energies. Stiff modes rule the phonons' mean energy, so the Huang–Rhys factor is a lower bound. The electron is taken from its band's edge, though by this method it first traps itself in this crystal, by perhaps 0.16 eV, which would lower the zero-phonon line by as much. In our tests in GaN, this method's emission peaks were 0.15 to 0.9 eV too low.", "By this method a hole also traps itself in the perfect crystal, by 0.88 eV, so no more than the rest of its depth binds it to the defect.", "Cl₂ is taken as no richer than at 1000 K and 1 bar, and all else is at 0 K. With the Fermi level less than 2.12 eV below the conduction-band bottom its energy is below zero, so it would form until it had pushed the Fermi level back.", "Only the nearest neighbours are listed, so longer bonds may be left out. HSE06 often makes so wide a gap too narrow, by a few tenths of an eV or, in the widest, by over 2 eV, so levels may lie further from one edge or both than is given, and one just inside the true gap may be missed. The edges' error also passes into the formation energies of charged states, and of those with a shallow or localised carrier.", "The remaining notes are on the crystal's structure and ground state.", "Learned potentials relaxed some other structures of this formula and put them higher, and DFT didn't calculate them, so one may still be lower."]}, "run_times": {"this_property": ["Our DFT code, r²SCAN single point, 2 runs (7 atoms): 6 s (75 k-points) and 11 s (200 k-points) on 4 vCPUs (AMD EPYC).", "Our DFT code, r²SCAN single point with band energies, 2 runs (7 atoms, 75 k-points): 8 s (bands at 14 k-points) and 11 s (bands at 50 k-points) on 4 vCPUs (AMD EPYC).", "Our DFT code, HSE06 single point with band energies (7 atoms, 32 k-points, bands at 2 k-points): 21 s on 16 vCPUs (AMD EPYC).", "Our DFT code, r²SCAN single point with band energies (7 atoms, 147 k-points, bands at 4 k-points): 11 s on 4 vCPUs (AMD EPYC).", "Our DFT code, r²SCAN DFPT Γ-point phonons, permittivity and Born charges with their ground state (7 atoms, 75 k-points, further k-points of its own for the field's response): 26 s on 16 vCPUs (AMD EPYC).", "pydefect, finite-size charge corrections, 13 runs: 2 to 3 s each on 4 vCPUs (AMD EPYC), summing to 29 s.", "Its runs, timed or not, include those on the perfect crystal, and any on an element, but not those behind its hull of competing phases."]}}